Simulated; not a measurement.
{"formula": "Fe4Ga", "space_group": "I4/m", "property": "plasma frequency and Fermi velocity", "method": {"name": "r²SCAN", "program": "The DFT code and BoltzTraP2 26.3.1", "known_error": "In our tests on 28 metals, its plasma frequencies missed the measured ones by 13% in the median and were mostly too high, most of all in the magnets Fe and FeSn, at 1.7 and 2.6 times the measured."}, "notes": ["BoltzTraP2 interpolated the bands from 537 irreducible k-points. The sums over the Fermi surface are at 300 K, without spin–orbit coupling. The plasma frequency is Drude's, unscreened. All electrons are taken to have one mean free path λ, which isn't calculated. Correlations that make electrons heavier are left out.", "These are the figures of the magnetic order that is given, and can change much with that order.", "The remaining notes are on the crystal's structure and ground state.", "r²SCAN puts the magnetic metals Cr, Fe and Co too low in energy beside many of their compounds, so one that has been made can seem unstable, most of all where that element is among its competing phases.", "r²SCAN can give a metal moments that are too large, or that the real one lacks, and can choose the wrong order."], "caution": "The crystal's structure or ground state is in some doubt; see the notes after the results.", "structure": {"cell": {"a": 5.58, "c": 3.917}, "sites": [["Fe", "8h", 0.2018, 0.4008, 0], ["Ga", "2a", 0, 0, 0]], "relaxed_in": "r²SCAN", "starting_structure": "a calculated one from the Alexandria database"}, "values": {"plasma_frequency_eV": 6.2, "rms_fermi_velocity_1e5_m_per_s": 5.32, "resistivity_times_mean_free_path_1e-16_ohm_m2": 9.24, "lowest_plasma_frequency_eV": 6.2, "highest_plasma_frequency_eV": 6.21, "resistivity_times_mean_free_path_along_best_axis_1e-16_ohm_m2": 9.22, "resistivity_times_mean_free_path_along_worst_axis_1e-16_ohm_m2": 9.25, "spin_polarisation_of_current_percent": 76}, "ground_state": {"method": "r²SCAN", "program": "dft", "energy_above_hull_meV_per_atom": 69, "magnetic_order": "ferromagnetic"}, "notes_on_the_results": {"notes": ["The plasma frequency is 6.20 eV in the ab plane and 6.21 along c, with a root mean square of 6.20.", "The resistivity times λ is 9.25 × 10⁻¹⁶ Ω m² in the ab plane and 9.22 along c, with a harmonic mean of 9.24.", "The mean plasma frequency is 5.81 eV for the majority spin and 2.17 eV for the minority spin, which add in squares. In these sums the two spins have 0.16 and 0.48 states per eV and atom, with root-mean-square velocities of 9.95 and 2.14 × 10⁵ m/s. With one relaxation time, the current's spin polarisation is 76%, in favour of the majority spin.", "The remaining notes are on the crystal's structure and ground state.", "Learned potentials relaxed some other structures of this formula and put them higher, and DFT didn't calculate them, so one may still be lower."]}, "run_times": {"this_property": ["r²SCAN single point with band energies, 3 runs (5 atoms, 2,048 k-points, spin-polarised): from 10 s (bands at 168 k-points) to 16 s (bands at 320 k-points) on 16 vCPUs (AMD EPYC), summing to 40 s.", "BoltzTraP2, band interpolation and Boltzmann transport, 2 runs (5 atoms, 9 bands): 22 s (168 irreducible k-points) and 25 s (537 irreducible k-points) on 4 vCPUs (AMD EPYC).", "Together these used 14 vCPU-minutes."]}}